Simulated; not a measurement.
{"formula": "La6Ir3Ge", "space_group": "P2_1/m", "property": "Mössbauer parameters", "of": {"nucleus": "193Ir"}, "method": {"name": "r²SCAN", "program": "dft", "known_error": "These runs use's own PAW data, which differ from the ground state's."}, "notes": ["Spin–orbit coupling is left out, which can move the gradients at and beside Ir. In our tests it moved some heavy elements' by next to nothing, and Bi's in Bi₂Se₃ by over half."], "values": {"sites": {"Ir1": {"isomer_shift_mm_per_s": 3.55, "quadrupole_splitting_mm_per_s": -1.84, "Vzz_1e21_V_per_m2": -11.8, "asymmetry": 0.26, "Vzz_axis": "at 55° to its shortest bond (to La)"}, "Ir2": {"isomer_shift_mm_per_s": 3.73, "quadrupole_splitting_mm_per_s": 1.83, "Vzz_1e21_V_per_m2": 11.3, "asymmetry": 0.54, "Vzz_axis": "along b"}, "Ir3": {"isomer_shift_mm_per_s": 3.23, "quadrupole_splitting_mm_per_s": -3.78, "Vzz_1e21_V_per_m2": -24.5, "asymmetry": 0.0, "Vzz_axis": "at 88° to its shortest bond (to La)"}}, "mean_isomer_shift_mm_per_s": 3.5}, "structure": {"cell": {"a": 11.823, "b": 4.307, "c": 12.205, "beta": 108.09}, "sites": [["La", "2e", 0.0397, 0.25, 0.3961], ["La", "2e", 0.1013, 0.25, 0.9386], ["La", "2e", 0.3769, 0.25, 0.5414], ["La", "2e", 0.5797, 0.25, 0.9072], ["La", "2e", 0.7072, 0.25, 0.2385], ["La", "2e", 0.7727, 0.25, 0.7359], ["Ir", "2e", 0.0553, 0.25, 0.166], ["Ir", "2e", 0.3425, 0.25, 0.9159], ["Ir", "2e", 0.8105, 0.25, 0.501], ["Ge", "2e", 0.4514, 0.25, 0.3061]], "relaxed_in": "r²SCAN", "starting_structure": "a calculated one from the Alexandria database"}, "ground_state": {"method": "r²SCAN", "program": "dft", "energy_above_hull_meV_per_atom": 14, "magnetic_order": "none"}, "notes_on_the_results": {"notes": ["The parameters are for atoms at rest. Velocities are for the γ ray of 73 keV. The splitting has the sign of eQVzz, for the ground level's tabulated quadrupole moment Q of +751 mb (Stone, IAEA, INDC(NDS)-0833, 2021). A site's number counts its element's sites in the structure's order.", "By Löwdin's projections in the DFT code, Ir1's d orbitals hold 8.17 electrons, and dxy + dx²−y² − (dxz + dyz)/2 − dz² is −0.04, with z along the axis of Vzz; Ir2's d orbitals hold 8.14 electrons, and dxy + dx²−y² − (dxz + dyz)/2 − dz² is +0.01, with z along the axis of Vzz; Ir3's d orbitals hold 8.14 electrons, and dxy + dx²−y² − (dxz + dyz)/2 − dz² is 0.00, with z along the axis of Vzz. These counts move charge from anions to cations, so they compare only between sites with like neighbours, and to about 0.03 electron. A positive imbalance makes Vzz more positive, but uneven p orbitals, which aren't counted, often outweigh it.", "The isomer shift is against Ir metal, from the density at the nucleus by a straight line that is fitted to the measured shifts of 7 sites. So few sites make the known error itself unsure, and five of them are complex ions, which we calculated in salts of our own choice."]}, "run_times": {"this_property": ["r²SCAN single point with electric field gradients (20 atoms, 360 k-points): 2.8 min on 16 vCPUs (Intel Xeon).", "r²SCAN single point with electric field gradients on a coarser k-mesh as a check (20 atoms, 144 k-points): 80 s on 4 vCPUs (Intel Xeon).", "r²SCAN single point (20 atoms, 144 k-points): 59 s on 16 vCPUs (AMD EPYC).", "Together these used 66 vCPU-minutes."]}}